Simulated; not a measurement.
{"film": "CuAl2", "face": "θ-CuAl₂(101)", "precursor": "[Cu(iPr-amd)]2", "co_reactants": ["AlI3", "H2"], "abbreviations": {"HiPr-amd": "N,N'-diisopropylacetamidine, C8H18N2", "iPr-amd": "N,N'-diisopropylacetamidinate, C8H17N2"}, "about": "A calculated cycle of thermal atomic layer deposition (ALD), in growth on one face of the film itself, so it says nothing of nucleation on another material. Its values are calculated, and use a measurement only where they say so. The precursor and the process may never have been tried, and volatility wasn't calculated. * marks an adsorbed species, (g) a gas and (s) a solid. Formulas show which atoms are joined, and no multiple bonds.", "caveat": "In rev-vdW-DF2's tests of this slab with Cl, CO and an adatom, a finer k-mesh than the energies' moved an energy of adsorption by up to 0.03 eV (2.5%), a wider cell (where the site was the same) by 0.01 eV (1.1%), and more held layers by 0.11 eV (10.4%), where the percentages are of those energies' mean size. By rev-vdW-DF2's static energies this ending would take up more Al even at the film's Al-poor limit, so a lone fragment here binds to a face that would probably be partly covered. The film is taken to be this form of the crystal, though it may grow in another, or be amorphous.", "series": ["Thermal ALD on θ-CuAl₂(101) with AlI3 and then H2, in which the metal's precursor changes", "Thermal ALD on θ-CuAl₂(101) from [Cu(iPr-amd)]2, in which the co-reactant changes", "Thermal ALD from [Cu(iPr-amd)]2 and AlI3 and then H2, in which the film or its face changes"], "conditions": "[Cu(iPr-amd)]2 at 10 Pa for 2 s, then AlI3 at 100 Pa for 10 s, then H2 at 100 Pa for 10 s, each followed by 5 s in vacuum. Single Cu(iPr-amd) units are in equilibrium with larger molecules, which are taken to land as such units with no barrier. Single AlI3 units are in equilibrium with larger molecules, which are taken to land as such units with no barrier.", "method": {"slab": "The slab was cut from the crystal at rev-vdW-DF2's lattice (a = 6.044, c = 4.870 Å), and is 6.3 Å thick, with its lowest 42% of atoms held and Al and Cu outermost. In rev-vdW-DF2 its surface energy is 20% above that of the lowest face that was tried, (001), at chemical potentials midway between those of the film's equilibria with its two neighbouring solids.", "dft": "Plane-wave PAW DFT in our DFT code. Each adsorbed fragment and each step was calculated alone on a slab about 11 to 14 Å wide. Learned potentials proposed poses and paths, and rev-vdW-DF2 gave the structures and the adsorbates' harmonic vibrations. r²SCAN+rVV10, optB88-vdW and RPBE are single points on those. optB88-vdW is close kin to rev-vdW-DF2, so their agreement shows little. RPBE has no dispersion, and can leave a molecule unbound on those structures, which acts as a false barrier to its landing, so its kinetics means little for bulky precursors.", "network": "The steps were listed by rule: the loss of each ligand, the scissions of small fragments, chosen transfers of H and of ligands, and the ways to volatile products. A step outside that list may be faster. A metal complex or silane that any of our cycles doses is taken only in the pose in which it lands, even where a step makes it on the face. Some have a form that is lower by 0.2 to about 2 eV, so such a step can be far too slow. A larger ligand breaks down only by the one or two routes that a rough search with the learned potential PET-MAD found easiest, and takes H in one order. That choice matters: for one Ru precursor, adding other cycles' carbon fragments cut the growth 7 to 600 times, and the precursor's own deposition thousands of times. The co-reactant by itself runs on all this cycle's steps, which depend on the precursor's ligands, so its own deposit, and whether growth counts as self-limited, can differ greatly between cycles on one face.", "rates": "Harmonic transition-state theory, on the adsorbates' own modes less a saddle's lowest, with those under 50 cm⁻¹ raised to that, and ideal gases with their full entropy. There's no tunnelling, and equivalent paths count once. Diffusion and a molecule's landing in its adsorbed state are assumed to have no barrier. An atom joins or leaves a solid, with no barrier, as a bare adatom. On a flat face a lone one usually lies well above the solid, so the last ligand may leave more easily at a real step or island. A metal atom can also do so with one of the face's O, as at a kink, and in a further run with one halogen. Either can give etching, which may or may not be real. Where DFT's layers of a compound film's own elements, or of Al or Zn, gather into islands, atoms also pass straight between those and the solids, which can speed etching as well as growth, though a step's values are a lone adatom's. Other atoms first have to leave theirs.", "simulation": "Our own mean-field rate equations, with 15 sites a nm² and nothing fitted to measurements, ran from the clean face for up to 100 cycles. Residues can go on building up for thousands, so even a growth that isn't marked as still changing may later fall, or stop. By-products never return, one with a metal, Si or B but no C or H leaves no faster than its vapour pressure in that functional allows (where it isn't also a reactant, and the calculated solids and 100 Pa of O2 can make it up; RPBE's is often many powers of ten above the others', and can give false etching), and the face keeps its structure. In a cycle, residues stay on top and block the face, and a solid that their chemical potentials favour is only noted. The precursor was also run by itself, on the steps that all its cycles on this face share, and once more with its metal's carbides, nitrides, oxides and phosphides free to grow and one atomic layer of the film within reach. Any carbon of its own can also become graphite, with no barrier, in a third such run, and in no other. In those three its own O, and its N except on a nitride, are crowded as its other fragments are. No other solid has a surface of its own, so the model can miss the growth of an oxide that ends a real window. The cycles ended sooner only where they repeated exactly, or were very slow to integrate. Any others are marked as still changing if their deposit varied by over 5% plus 0.005 atoms a nm² in the last 30, unless they swing. A swing's mean can depend on the time steps. The metal and each calculated compound of the film's two elements can grow, with no barrier to nucleation or to mixing, though a bare metal atom reaches a compound only through its pure solid, and one atomic layer of the earlier film can react in each cycle, or in the whole of a reactant's run by itself. Many windows rest on that depth. Bare foreign adatoms that are under 1e-20 a site name no solid, unless the face also holds islands of them, or bare carbon chains.", "crowding": "A fragment's binding weakens as in DFT's layers of it, or of one with the same two or more atoms other than H, and steeply beyond the densest, which a small cell can make too sharp for a large ligand. Any other, and NH3, is raised by the layer's spreading pressure times its van der Waals footprint, and if it's volatile by at most its binding. Any attraction in DFT's layers is left out, unless single atoms gather into islands. A gas with a calculated vapour pressure counts as volatile above 1e-4 Pa, a sharp switch that can itself start or stop the growth. Only this cycle's own layers lend their curves, so another cycle on this face may crowd the same fragment differently. A molecule that may lie on top of the layer takes almost no room, so one that evaporates slowly can pile up past a layer. A metal complex's saddle is raised as its reactants are, and any other by the mean of its two sides. There are no hydrogen bonds between unlike species, so NH3 and H2O are hindered too much. In 5678 of our rev-vdW-DF2 calculations of a fragment or a saddle in a layer of another, made after this rule was chosen, the mean rise was 0.52 eV, and 0.80 eV by this rule, whose mean error was 0.50 eV (77% of the rises' mean size). 40% of those layers were of O, CO, Cl or F, and 75% on pure metals. A full layer can jam, since a step's products need their whole size in it, which can give a false lack of growth. Growth can be very sensitive to those sizes: making one residue 7% smaller cut one cycle's a hundredfold, and giving fragments that differ only in H their own sizes, in place of one, moved some onsets by over 200 K, in several functionals alike. The model also assumes that H crowds only H, that bare metal atoms crowd only each other, that a co-reactant's own O, N, halogen, Si, B, Al or Zn species crowd only each other (but for O beside a halide or oxide precursor), and that all the rest crowd each other. In DFT's layers those groups do crowd each other. The assumption stands in for a real layer's defects and for reactions on top of it, so the groups' amounts can add up to more than a real face holds. One further run has a single group. Where a layer was calculated in two cells, and its lone fragment binds more strongly in the wider one than in the narrower, that gain is left out, as is any smaller repulsion."}, "checks_against_measurements": ["This model missed our pass mark against published processes (70% of each outcome right, and temperatures within 50 K, better than guessing their median and 75% in order). So did an earlier version, whose cases guided its changes. It ran at its own doses, on flat faces, and is fitted to no case, but wasn't built blind to any. Growth counted, self-limited or not, at any temperature that the paper tried, unless one foreign solid stayed favoured. The figures are rev-vdW-DF2's. Its new cases are too few for a pass. Of 6 processes that grew the metal, it grew it in 3, but all of those are just old cases with one more dose. In 6 that grew an oxide or a nitride, it grew no metal, but nothing else either. For 7 precursors, its temperatures of decomposition were a mean 219 K from the published ones (42% of the absolute temperature; +162 K with its sign), or 120 K (23%; +40 K) if their carbon can become graphite, against 85 K for guessing their median. Many of the published ones are only upper bounds, and one is disputed. On the old cases, which are no test of the changes, it grew the metal in 19 of the 24 that did (RPBE in 4, and rev-vdW-DF2 in 2 if every adsorbate crowds every other), and wrongly in 3 of the 11 that didn't. It was off by 78 K (16%; +58 K) in 18 lowest reported temperatures of growth, against 47 K for guessing, and by 267 K (50%; +255 K) in 8 of decomposition, or 126 K (24%; +37 K) with graphite, against 86 K. Temperatures outside 50 to 650 °C count as those ends, and without graphite 9 of the 15 precursors didn't decompose below 650 °C. Most of the processes that grew the metal burn the ligands of Ru, Rh or Ir, and none confirms the model's growth from a chloride, or of a silicide or an aluminide.", "The model also missed our pass mark on published processes for Co, Cu, Ni, Pt, W and four nitrides, with no silicide or aluminide among them. They were listed beforehand, but the model was then changed after runs on closely related cycles, and a few weren't calculated. In rev-vdW-DF2 it grew the metal in 13 of 15 that did (7 if every adsorbate crowds every other, and 4 in RPBE), though two of those were only a Cu precursor's own decomposition. The count stayed at 13 until more of nitrogen's steps were added, which made it 14, but that came after these results had been seen, so the gain is no test. It grew the metal in just 2 of 12 more that had been set aside as poorer tests. It grew a conducting nitride in 2 of 10 that did, and only from 450 °C. Of 28 that gave an oxide, another nitride or nothing, it wrongly grew the conductor in 11 (4 with that crowding), and nothing in 14. With O₂ or O₃ as the only co-reactant, all 12 processes of Co, Cu, Ni and W really gave oxides, but it gave the metal in 7. It was off by a mean 122 K (23% of the absolute temperature; +89 K with its sign) in 11 lowest reported temperatures of growth, most of all on the nitrides, against 79 K for guessing their median. In 11 temperatures of decomposition, many only bounds and none on Cu or Ni, it was off by 264 K (51%; +264 K), or 135 K (26%; +84 K) with graphite, against 66 K. Those figures count as 650 °C the 2 that didn't grow below that, and the 7 that didn't decompose (1 with graphite).", "Against the tabulated enthalpies of 26 whole reactions of 12 precursors (halides, carbonyls and RuO₄), for each molecule of precursor, the mean absolute error was 1.57 eV (47% of the mean size) in rev-vdW-DF2, 1.59 (47%) in r²SCAN+rVV10, 1.94 (57%) in optB88-vdW and 1.76 (52%) in RPBE. Every one was too far uphill in every method, so the methods' spread doesn't show this error. VASP repeated three of them in all but RPBE, and was a further 0.05 to 0.36 eV uphill (2% to 13% of the error). In rev-vdW-DF2, 93 differences between them of over 0.3 eV (5.1 on average) were 15% off, and 95% had the right sign. So rev-vdW-DF2 missed our pass mark (0.5 eV and 15%). For 3 that burn two precursors' ligands, the mean absolute error was 5.53 eV (8.9% of the mean size) in rev-vdW-DF2, 4.46 (7.1%) in r²SCAN+rVV10, 5.67 (9.1%) in optB88-vdW and 4.88 (7.8%) in RPBE. So rev-vdW-DF2 missed our pass mark (the same).", "Against 15 barriers of small molecules on Ru, Rh, Ir and NiAl, derived from measurements (three are those of functionals that match molecular beams, one of them RPBE), the mean absolute error was 0.41 eV (46% of the mean size) in rev-vdW-DF2, 0.50 (55%) in r²SCAN+rVV10, 0.35 (39%) in optB88-vdW and 0.16 (18%) in RPBE. On average rev-vdW-DF2 put the 7 from the gas 0.56 eV (77%) too low, the 5 splittings on the surface 0.29 eV (31%) too low and the 3 recombinations 0.28 eV (22%) too high. In rev-vdW-DF2, 29 differences between them of over 0.2 eV (0.87 on average) were 58% off, and 86% had the right sign. So rev-vdW-DF2 missed our pass mark (0.2 eV and 25%, with differences under 50% off and 85% right in sign). RPBE met it. Trends between faces are barely tested. No measured case had a halogen, a precursor or a large ligand, or was on Mo or a silicide.", "Against 9 binding energies of H, O and small molecules on Ru, Rh and Ir, derived from measurements, the mean absolute error was 0.33 eV (29% of the mean size) in rev-vdW-DF2, 0.49 (43%) in r²SCAN+rVV10, 0.33 (29%) in optB88-vdW and 0.29 (25%) in RPBE. In rev-vdW-DF2, all of them were too strong. RPBE's error is mostly that of NH₃ and two alkanes, which it binds too weakly or not at all. In rev-vdW-DF2, 7 differences between them of over 0.2 eV (0.61 on average) were 25% off, and 100% had the right sign. So rev-vdW-DF2 missed our pass mark (0.2 eV and 25%, with differences under 50% off and 85% right in sign). Trends between faces are barely tested. No measured case had a halogen, a precursor or a large ligand, or was on Mo or a compound."], "this_network": {"fragments": 93, "steps": {"with a saddle": 129, "with an estimated top": 2, "dropped, since a fragment of theirs falls apart by itself": 1}, "layers": 15}, "how_steps_are_given": "Each functional's list is the reaction energy and the barrier (electronic, in eV), and log10 of the rate constant per second at 200, 300 and 400 °C. All are for the bare face, and count from reactants that lie apart, so crowding changes them. A rate is the constant times each reactant's coverage, and a landing's is for one site at its dose's pressure. The bonds and the prefactor are rev-vdW-DF2's, and the prefactor goes with the electronic barrier at 300 °C. The lists of fastest steps rank only scissions, chosen transfers and desorption, and not additions or most other reverse steps, which may be faster.", "cycle": {"simulation": "rev-vdW-DF2's at 350 °C", "outcome": "unlimited growth, off the film's composition", "its last cycle's balance for each Cu atom, to two figures, without traces but with side reactions, which an endless supply of gas can make huge": "0.5 [Cu(iPr-amd)]2(g) + 0.28 AlI3(g) → Cu(s) + 0.047 AlHI2(g) + 0.23 AlI(g) + 0.096 HiPr-amd(g) + 0.77 CH3CH(CH3)NC(CH3)NC(CH3)CH3(g) + 0.12 CH3CH(CH3)NCHCH3(g) + 0.083 CH3CCH(g) + 0.14 HCN(g) + 0.34 H2(g) + 0.099 I2(g) + 0.31 HI(g)", "route": "One closed route along that cycle's net flows, for one unit of Cu. Others run beside it, so its net reaction needn't be the balance. On balance this route takes up no AlI3 and H2.", "net": {"reaction": "1/2 [Cu(iPr-amd)]2(g) → Cu(s) + CH3CH(CH3)NC(CH3)NC(CH3)CH3(g) + 1/2 H2(g)", "electronic energy, and free energy at 200, 300 and 400 °C with each gas at 1 bar, in eV": {"rev-vdW-DF2": [0.51, -0.52, -0.7, -0.89], "r²SCAN+rVV10": [0.52, -0.51, -0.7, -0.88], "optB88-vdW": [0.55, -0.48, -0.66, -0.84], "RPBE": [0.21, -0.82, -1.0, -1.18]}, "agreement": "The functionals agree on the sign at 300 °C, where they differ by up to 0.34 eV, or 44% of its mean size.", "by_other_methods": {"about": "Enthalpy at 298 K, partly from measurement. The gases and the solid's free atoms are in each method, in Gaussians, with rev-vdW-DF2's vibrations. The atoms condense by their elements' measured enthalpies of sublimation (CRC Handbook, 2000), and a compound forms from its elements in rev-vdW-DF2. It has no spin–orbit coupling, whose lowering of a heavy atom would put deposition further downhill. No rate or simulation uses it. Against the tabulated enthalpies of 12 reductions of gaseous halides and oxides by H₂, the mean absolute error was 0.46 eV (20% of the mean size) in ωB97M-V, 0.55 (23%) in ωB97M(2) and 0.35 (15%) in CCSD(T). So ωB97M-V missed our pass mark (0.5 eV and 15%). On the 26 reactions by which the slabs' methods were checked, the mean absolute error was 0.72 eV (21% of the mean size) in ωB97M-V, 0.85 (25%) in ωB97M(2) and 0.32 (9.4%) in CCSD(T). On the 3 that burn ligands, the mean absolute error was 1.68 eV (2.7% of the mean size) in ωB97M-V, 1.68 (2.7%) in ωB97M(2) and 0.32 (2.1%) in CCSD(T) (on the 1 that gave a value). No scored case had Rh or Ir.", "enthalpy_at_25_°C_eV": {"ωB97M-V": 0.49, "ωB97M(2)": 0.86}}}, "doses": [{"dose": "[Cu(iPr-amd)]2", "sum": "1/2 [Cu(iPr-amd)]2(g) → Cu(s) + CH3CH(CH3)NC(CH3)NC(CH3)CH3(g) + 1/2 H2(g)", "steps": [{"step": "[Cu(iPr-amd)]2(g) → 2 Cu(iPr-amd)*", "times": "1/2", "rev-vdW-DF2": [-4.53, 0.0, 3.6, 3.6, 3.5], "r²SCAN+rVV10": [-5.35, 0.0, 3.6, 3.6, 3.5], "optB88-vdW": [-4.58, 0.0, 3.6, 3.6, 3.5], "RPBE": [-1.78, 0.0, 3.6, 3.6, 3.5]}, {"step": "Cu(iPr-amd)* → Cu* + iPr-amd*", "rev-vdW-DF2": [0.0, 0.48, 7.9, 8.7, 9.3], "r²SCAN+rVV10": [0.11, 0.61, 6.4, 7.5, 8.3], "optB88-vdW": [-0.03, 0.42, 8.5, 9.2, 9.7], "RPBE": [-0.07, 0.43, 8.4, 9.1, 9.7], "bonds_at_the_saddle": "Cu–N 2.70 Å", "log10_prefactor": 12.9}, {"step": "iPr-amd* → CH3CH(CH3)NC(CH3)NC(CH3)CH3* + H*", "rev-vdW-DF2": [0.27, 1.4, -0.4, 1.8, 3.5], "r²SCAN+rVV10": [0.09, 1.29, 0.7, 2.8, 4.3], "optB88-vdW": [0.29, 1.43, -0.7, 1.7, 3.3], "RPBE": [0.47, 1.51, -1.6, 0.9, 2.7], "bonds_at_the_saddle": "C–H 2.22 Å", "log10_prefactor": 14.2}, {"step": "CH3CH(CH3)NC(CH3)NC(CH3)CH3* → CH3CH(CH3)NC(CH3)NC(CH3)CH3(g)", "rev-vdW-DF2": [2.26, 2.26, -3.1, 1.0, 3.8], "r²SCAN+rVV10": [2.57, 2.57, -6.4, -1.7, 1.5], "optB88-vdW": [2.37, 2.37, -4.2, 0.1, 3.0], "RPBE": [0.4, 0.4, 13.0, 13.1, 13.1], "log10_prefactor": 20.9}, {"step": "2 H* → H2*", "times": "1/2", "rev-vdW-DF2": [0.45, 1.13, 1.8, 3.9, 5.4], "r²SCAN+rVV10": [0.78, 1.2, 1.1, 3.3, 4.8], "optB88-vdW": [0.41, 1.2, 1.1, 3.3, 4.9], "RPBE": [0.34, 1.17, 1.5, 3.6, 5.1], "bonds_at_the_saddle": "H–H 1.23 Å", "log10_prefactor": 13.9}, {"step": "H2* → H2(g)", "times": "1/2", "rev-vdW-DF2": [0.04, 0.04, 11.5, 11.4, 11.4], "r²SCAN+rVV10": [0.04, 0.04, 11.6, 11.5, 11.4], "optB88-vdW": [0.06, 0.06, 11.4, 11.3, 11.3], "RPBE": [-0.01, 0.0, 12.1, 11.9, 11.7], "log10_prefactor": 11.8}, {"step": "Cu* → Cu(s)", "reaction_energy_eV": {"rev-vdW-DF2": 0.0, "r²SCAN+rVV10": 0.02, "optB88-vdW": -0.02, "RPBE": 0.13}}]}]}, "competing_reactions": {"fastest_steps_of_each_reactant_and_ligand": {"Cu(iPr-amd)*": [{"step": "Cu(iPr-amd)* → Cu* + iPr-amd*", "values": "as above"}, {"step": "Cu(iPr-amd)* → Cu(CH3CH(CH3)NC(CH3)NC(CH3)CH3)* + H*", "rev-vdW-DF2": [0.5, 1.51, 0.2, 2.7, 4.4], "r²SCAN+rVV10": [0.61, 1.49, 0.4, 2.8, 4.5], "optB88-vdW": [0.46, 1.53, 0.0, 2.5, 4.2], "RPBE": [0.53, 1.47, 0.6, 3.0, 4.7], "bonds_at_the_saddle": "C–H 1.96 Å", "log10_prefactor": 15.9}, {"step": "Cu(iPr-amd)* + H* → Cu* + HiPr-amd*", "rev-vdW-DF2": [0.39, 1.39, -0.9, 1.6, 3.4], "r²SCAN+rVV10": [0.53, 1.62, -3.4, -0.4, 1.7], "optB88-vdW": [0.41, 1.45, -1.5, 1.1, 3.0], "RPBE": [-0.12, 1.25, 0.6, 2.9, 4.5], "bonds_at_the_saddle": "Cu–N 2.15 Å, N–H 1.46 Å", "log10_prefactor": 13.9}, {"step": "Cu(iPr-amd)* → Cu(iPr-amd)(g)", "rev-vdW-DF2": [4.47, 4.47, -26.4, -18.3, -12.6], "r²SCAN+rVV10": [5.14, 5.14, -33.5, -24.2, -17.7], "optB88-vdW": [4.53, 4.53, -27.0, -18.8, -13.1], "RPBE": [2.66, 2.66, -7.1, -2.4, 0.9], "log10_prefactor": 21.0}], "AlI3*": [{"step": "AlI3* → AlI2* + I*", "rev-vdW-DF2": [-0.1, 0.01, 12.2, 12.2, 12.2], "r²SCAN+rVV10": [-0.15, 0.0, 12.5, 12.4, 12.4], "optB88-vdW": [-0.08, 0.0, 12.3, 12.3, 12.3], "RPBE": [-0.17, 0.04, 11.9, 12.0, 12.0], "bonds_at_the_saddle": "Al–I 3.05 Å", "log10_prefactor": 12.3}, {"step": "AlI3* → AlI3(g)", "rev-vdW-DF2": [1.94, 1.94, -3.1, 0.4, 2.7], "r²SCAN+rVV10": [2.15, 2.15, -5.3, -1.5, 1.1], "optB88-vdW": [1.97, 1.97, -3.4, 0.1, 2.5], "RPBE": [0.91, 0.91, 7.9, 9.4, 10.4], "log10_prefactor": 17.4}], "H2*": [{"step": "H2* → H2(g)", "values": "as above"}, {"step": "H2* → 2 H*", "rev-vdW-DF2": [-0.45, 0.68, 3.5, 4.6, 5.3], "r²SCAN+rVV10": [-0.78, 0.42, 6.2, 6.8, 7.3], "optB88-vdW": [-0.41, 0.79, 2.3, 3.6, 4.5], "RPBE": [-0.34, 0.83, 2.0, 3.3, 4.3], "bonds_at_the_saddle": "H–H 1.23 Å", "log10_prefactor": 10.6}], "iPr-amd*": [{"step": "iPr-amd* → CH3CH(CH3)NCCH3* + CH3CH(CH3)N*", "rev-vdW-DF2": [-0.44, 1.16, 0.2, 2.2, 3.6], "r²SCAN+rVV10": [-0.49, 1.37, -2.0, 0.4, 2.1], "optB88-vdW": [-0.53, 1.12, 0.7, 2.6, 4.0], "RPBE": [-0.49, 1.25, -0.8, 1.4, 2.9], "bonds_at_the_saddle": "C–N 1.93 Å", "log10_prefactor": 12.4}, {"step": "iPr-amd* → CH3CH(CH3)NC(CH3)NC(CH3)CH3* + H*", "values": "as above"}, {"step": "iPr-amd* → CH3CH(CH3)NC(CH3)N* + CH3CHCH3*", "rev-vdW-DF2": [-0.43, 1.65, -2.8, 0.2, 2.2], "r²SCAN+rVV10": [-0.65, 1.75, -3.8, -0.7, 1.5], "optB88-vdW": [-0.5, 1.52, -1.4, 1.3, 3.2], "RPBE": [-0.63, 1.5, -1.1, 1.5, 3.4], "bonds_at_the_saddle": "N–C 2.51 Å", "log10_prefactor": 14.7}]}, "the_precursor_alone": {"about": "One dose and purge of the precursor on the clean face at 400 °C, in rev-vdW-DF2's simulation.", "gases_given_off_less_taken_up_per_nm2": {"CH3CH(CH3)NC(CH3)NC(CH3)CH3(g)": 20, "[Cu(iPr-amd)]2(g)": -18, "H2(g)": 16, "HiPr-amd(g)": 10, "CH3CH(CH3)NCHCH3(g)": 6.7, "CH3CCH(g)": 4.5, "HCN(g)": 1.3}, "left_on_each_nm2": {"Cu*": 6.5, "N*": 6.1, "CHCC*": 1.6, "C*": 0.95}, "one_of_its_routes": "2/5 CuAl2(s) + [Cu(iPr-amd)]2(g) → 4/5 Cu3Al(s) + HiPr-amd(g) + CH3CH(CH3)NC(CH3)NC(CH3)CH3(g)", "steps": [{"step": "[Cu(iPr-amd)]2(g) → 2 Cu(iPr-amd)*", "values": "as above"}, {"step": "Cu(iPr-amd)* → Cu* + iPr-amd*", "times": "2", "values": "as above"}, {"step": "iPr-amd* → CH3CH(CH3)NC(CH3)NC(CH3)CH3* + H*", "values": "as above"}, {"step": "iPr-amd* + H* → HiPr-amd*", "rev-vdW-DF2": [0.39, 1.16, 0.6, 2.7, 4.2], "r²SCAN+rVV10": [0.42, 1.39, -1.9, 0.7, 2.5], "optB88-vdW": [0.44, 1.18, 0.3, 2.5, 4.0], "RPBE": [-0.06, 0.99, 2.4, 4.2, 5.5], "bonds_at_the_saddle": "N–H 1.42 Å", "log10_prefactor": 12.9}, {"step": "HiPr-amd* → HiPr-amd(g)", "rev-vdW-DF2": [1.44, 1.44, 4.6, 7.0, 8.7], "r²SCAN+rVV10": [1.71, 1.71, 1.6, 4.6, 6.6], "optB88-vdW": [1.53, 1.53, 3.5, 6.2, 8.0], "RPBE": [0.2, 0.2, 13.0, 13.1, 13.1], "log10_prefactor": 19.7}, {"step": "CH3CH(CH3)NC(CH3)NC(CH3)CH3* → CH3CH(CH3)NC(CH3)NC(CH3)CH3(g)", "values": "as above"}, {"step": "Cu* → Cu(s)", "times": "2", "values": "as above"}, {"step": "3/5 CuAl2(s) → 1/5 Cu3Al(s) + Al*", "times": "2/3", "reaction_energy_eV": {"rev-vdW-DF2": 0.17, "r²SCAN+rVV10": 0.07, "optB88-vdW": 0.18, "RPBE": 0.17}}, {"step": "3 Cu(s) + Al* → Cu3Al(s)", "times": "2/3", "reaction_energy_eV": {"rev-vdW-DF2": -0.78, "r²SCAN+rVV10": -0.77, "optB88-vdW": -0.75, "RPBE": -0.78}}]}, "by_thermodynamics": {"about": "Each reactant's most favourable overall reaction by itself or with the film, whatever its rate, among the calculated solids and this network's gases, by rev-vdW-DF2's free energy at 300 °C.", "[Cu(iPr-amd)]2": {"reaction": "82/3 CuAl2(s) + [Cu(iPr-amd)]2(g) → 16/3 Al4C3(s) + 88/3 CuAl(s) + 4 AlN(s) + 17 H2(g)", "electronic energy, and free energy at 200, 300 and 400 °C with each gas at 1 bar, in eV": {"rev-vdW-DF2": [-14.04, -25.14, -26.61, -28.1], "r²SCAN+rVV10": [-17.19, -28.29, -29.75, -31.24], "optB88-vdW": [-18.0, -29.1, -30.56, -32.05], "RPBE": [-6.79, -17.88, -19.35, -20.84]}, "agreement": "The functionals agree on the sign at 300 °C, where they differ by up to 11.21 eV, or 42% of its mean size."}, "AlI3": "none", "H2": "none"}, "decomposition_in_the_gas": {"method": "Single points in Gaussian bases in our DFT code, on PBE0-D3(BJ) structures, for the single steps that a search with the learned potential OrbMol-v2 found likeliest. Saddles have transition-state theory's rates, and bonds that break without one a ceiling, from rejoining at every collision. The rates are for 10 Pa of the vapour in 100 Pa of N2, and are forward ones alone, so less is lost where the products rejoin. Surfaces, chains and routes of several steps aren't counted, and can be far faster. Against 5 measured rates of silanes' and aluminium alkyls' eliminations at high pressure, the rates were off by a mean factor of 18.1 in ωB97M-V, 19.8 in PBE0-D3(BJ) and 86.0 in r²SCAN-D4. As free-energy barriers, in ωB97M-V, 8 differences between them of over 0.2 eV (0.68 on average) were 29% off, and 100% had the right sign. So ωB97M-V missed our pass mark (tenfold, with differences under 50% off and 85% right in sign). No transition metal's rate was checked, nor the slowing at low pressure. These rates aren't in the simulation.", "[Cu(iPr-amd)]2": {"fastest_at_400_°C": "Cu(iPr-amd) → CuH + CH3CH(CH3)NC(CH3)NC(CH3)CH3", "doubts": ["These are the rates of the route through single Cu(iPr-amd) alone, and neither the vapour's rate nor a ceiling on it: at 300 °C it's mostly oligomers, which may decompose far faster by themselves."], "log10 of the calculated channels' forward rate per second at 200, 300 and 400 °C": {"ωB97M-V": [-9.6, -4.2, -0.9], "PBE0-D3(BJ)": [-11.1, -5.0, -1.5], "r²SCAN-D4": [-12.3, -6.6, -3.1], "ωB97M(2)": [-13.4, -6.9, -2.8]}, "notes_on_the_results": {"doubts": ["The splitting of Cu2(iPr-amd)2 isn't counted as decomposition. In ωB97M-V, under 0.1% of the formula units in 10 Pa are single Cu(iPr-amd) at 100 °C, and under 0.1% at 400 °C. The total lacks their reactions with each other, and the oligomers' own channels."]}}, "AlI3": {"fastest_at_400_°C": "AlI3 → AlI2 + I", "log10 of a ceiling on the calculated channels' forward rate per second at 200, 300 and 400 °C": {"ωB97M-V": [-21.0, -15.3, -11.3], "PBE0-D3(BJ)": [-20.9, -15.2, -11.2], "r²SCAN-D4": [-20.4, -14.8], "ωB97M(2)": [-22.0, -16.1, -12.0], "CCSD(T)": [-21.9, -16.1, -12.0]}, "notes_on_the_results": {"doubts": ["The splitting of Al2I6 isn't counted as decomposition. In ωB97M-V, 14.1% of the formula units in 10 Pa are single AlI3 at 100 °C, and 100% at 400 °C. The total lacks their reactions with each other, and the oligomers' own channels."]}}, "H2": {"fastest_at_400_°C": "H2 → 2 H", "log10 of a ceiling on the calculated channels' forward rate per second at 200, 300 and 400 °C": {"ωB97M-V": [-39.8, -31.6, -25.8], "PBE0-D3(BJ)": [-38.0, -30.1, -24.5], "r²SCAN-D4": [-39.4, -31.3, -25.6], "ωB97M(2)": [-39.8, -31.6, -25.8], "CCSD(T)": [-40.2, -31.9, -26.1]}}}}, "simulated_growth": {"about": "Simulated every 25 °C. Growth is the metal's atoms a nm² in the last cycle, and counts from 0.15. It's unlimited, as in chemical vapour deposition, if it's over 30 or if a dose of the precursor by itself still deposits over a quarter as much after 200 to 1,900 s of it, on the shared steps, which lack any traps or routes that this cycle's add. That deposit may then still be changing, by tenfold or more. What one reactant deposits otherwise is named at about that share, and etching is a net loss of the metal. Such rates assume an endless supply of gas. Self-limited growth needn't be saturated, since the cycle may clear the residues that stop a reactant by itself. A window is where growth is self-limited, the metal's share of the deposit is within 9 at.% of the film's, the precursor doesn't go on depositing with its residues, and no foreign solid is named. One is named only if it's favoured at the end of every dose (in unlimited growth, of the precursor's), among the elements and the incomplete set of compounds, nearly all binary, that were calculated. The face also has to hold over one atom a nm² of each of its foreign elements, even if only in whole ligands, so a solid may be favoured within a window too. Of several, the one that gains most for each of its atoms is named, though another may be more stable. Where the cycles swing, and no solid passes that test in all of them, one that passes it in over half of them is named. Wherever growth passed those tests as self-limited, up to five cycles were also run with the precursor's dose 100 times as long, and likewise with that of any co-reactant with Al or Zn. The precursor's part of a deposit is its metal, and that co-reactant's is all the rest. Unless that part was then under 4.5 atoms a nm², or under 7.5 times the usual growth, whole runs followed with the dose 10 and 100 times as long, and one that swings gives its mean. A rise from one length to the next is steep if each usual dose's length adds over 0.15 atoms a nm², and over a quarter of the usual growth. Growth doesn't count as self-limited where that part passes 45 atoms a nm² (80 for the precursor on a metal, with a co-reactant of Si or B, or with one of Al or Zn where the precursor alone deposits under 0.15) with or after a steep rise, even if it then levels off. Where the hundredfold dose gave under 45, but over 13.5 and over 22.5 times the usual growth, a dose 1,000 times as long was run too, which counts only if its own rise is steep. All those runs start from the clean face, which a longer dose can poison sooner, so a rise can be missed. The amounts are given up to 400 °C, and not for the further runs. All four functionals put every checked deposition from a halide, a carbonyl or RuO4 too far uphill, by about half of its enthalpy's mean size, so a lack of growth, or etching, may be false even where they agree.", "doubt": "Any metal from the precursor by itself grows at this compound face's rates, though it would soon cover the face, so such growth may be false. At 325 °C in r²SCAN+rVV10 the deposit rises in step with the precursor's dose, though the precursor alone deposits almost nothing. That run has only the shared steps, and may crowd the precursor's own O, N or Si differently, so either result may be false. As the precursor lands, a ligand already lets go of much of its hold on the metal, so its binding includes that, and its first barriers aren't those of the whole molecule. Whether a search finds such a form is partly chance, and can make similar precursors' binding differ by over 2 eV. The precursor's carbon has no sink in the model's main runs, so any that stays shuts the face, and limits the growth by assumption. A lack of deposition by the precursor alone, or a window's upper end, is therefore no sign that it's stable. In the other limit, if its carbon can also become graphite with no barrier, which may be too easy, the precursor alone first goes on depositing at 400 °C in rev-vdW-DF2. Only bare C atoms and chains become graphite, so any other fragments can jam the face, and delay that by over 100 K. Growth counts as self-limited at 250 to 300 °C in r²SCAN+rVV10, though it's unlimited at a lower temperature. Only thresholds tell the two apart, so it may still rise in step with the dose. At 50 to 75 °C in rev-vdW-DF2 the cycles don't settle, but swing, and their mean is given. Such swings need the model's uniform layer, and may not be real. Up to 400 °C the film is etched as CuI in only some functionals (350 to 400 °C in RPBE), so that may be their error. At 350 °C that gas's vapour pressure is about 1e-5 Pa in rev-vdW-DF2, 1e-9 Pa in r²SCAN+rVV10, 1e-6 Pa in optB88-vdW and 1e2 Pa in RPBE. Near or below the simulated amounts of Cu*, C*, I* and N*, DFT's layers rebuild the face or react, so their saturation is unsure, and a real face may go on reacting.", "rev-vdW-DF2": {"outcomes": {"50 to 75 °C": "no growth of CuAl2, with solid AlN favoured", "100 to 225 °C": "no growth of CuAl2, with solid C favoured", "250 to 275 °C": "no growth of CuAl2", "300 °C": "no growth of CuAl2, with solid AlN favoured", "325 °C": "no growth of CuAl2", "350 to 375 °C": "unlimited growth, off the film's composition", "400 to 650 °C": "unlimited growth, off the film's composition, with solid C favoured"}, "°C": [100, 150, 200, 250, 300, 350, 400], "Cu in a cycle": [0.039, 0.0072, 0.058, 0.013, 0.019, 0.56, 6.2], "Al in a cycle": [0, 0, 0, 0, 0, 0, 0], "Cu from the precursor alone, with no sink for its carbon": [0.013, 0.0077, 0.006, 0.03, 0.029, 0.73, 6.1], "Cu from the precursor alone, if its residues can form solids, and its carbon graphite, with no barrier": [0.013, 0.0077, 0.0075, 0.043, 0.029, 0.0089, 0.15], "still_changing_in_the_last_cycle": "125 and 225 to 250 °C", "earlier_cycles_that_did_grow_where_the_last_doesn't,_if_ten_or_more": {"100 °C": 31, "125 °C": 20, "150 °C": 17, "175 °C": 13, "200 °C": 39, "225 °C": 34, "250 °C": 24, "275 °C": 17, "300 °C": 14, "325 °C": 22}, "where_the_layer_swings_from_cycle_to_cycle_so_that_the_last_ones'_mean_is_given": "50 to 75 °C", "C left in broken ligands by its first dose": [0.39, 4.0, 13, 12, 5.1, 4.9, 5.9], "at_325_°C_where_the_cycles_give_no_growth": {"left_on_each_nm2": {"N*": 11, "Cu*": 6.5, "I*": 3.9, "CuI*": 0.34}, "most_limiting_step": "CH* + N* → HCN*, in the dose and purge of H2. Its barrier on the bare face is 1.46 eV. Made ten times faster both ways, it raises the growth a few cycles later from 0.12 to 0.9, the most of 24 tried that pile up no residue. Over the last 20 of 200 more cycles the mean growth is 1.8 with that haste, and 0.12 without."}}, "r²SCAN+rVV10": {"outcomes": {"50 to 150 °C": "no growth of CuAl2, with solid AlN favoured", "175 °C": "no growth of CuAl2, with solid C favoured", "200 °C": "no growth of CuAl2", "225 °C": "unlimited growth, off the film's composition", "250 °C": "self-limited growth, off the film's composition", "275 °C": "self-limited growth, off the film's composition, with solid AlN favoured", "300 °C": "self-limited growth, off the film's composition", "325 °C": "growth, off the film's composition; the deposit rises steeply with a longer dose of [Cu(iPr-amd)]2, to several layers", "350 to 600 °C": "unlimited growth, off the film's composition", "625 to 650 °C": "unlimited growth, off the film's composition, with solid C favoured"}, "°C": [100, 150, 200, 250, 300, 350, 400], "Cu in a cycle": [0.025, 0.063, 0.14, 0.58, 5.6, 15, 270], "Al in a cycle": [0, 0, 0, 0, 0, 0.0068, 0.096], "Cu from the precursor alone, with no sink for its carbon": [0.015, 0.024, 0.059, 0, 0.0075, 37, 250], "Cu from the precursor alone, if its residues can form solids, and its carbon graphite, with no barrier": [0.015, 0.024, 0.059, 0, 0.97, 0.19, 2.5], "atoms a nm² in a cycle with longer doses of [Cu(iPr-amd)]2": {"250 °C, where a longer dose's amounts are still changing": {"times as long": [1, 10, 100], "Cu": [0.58, 4.5, 5.9]}, "275 °C": {"times as long": [1, 10, 100], "Cu": [2.3, 5.4, 10]}, "300 °C": {"times as long": [1, 10, 100], "Cu": [5.6, 8.2, 27]}, "325 °C": {"times as long": [1, 10, 100], "Cu": [7.8, 15, 350]}}, "still_changing_in_the_last_cycle": "125 to 225 and 300 °C", "earlier_cycles_that_did_grow_where_the_last_doesn't,_if_ten_or_more": {"150 °C": 33, "175 °C": 55, "200 °C": 95}, "C left in broken ligands by its first dose": [0, 6.9, 14, 9.1, 5.1, 4.4, 0.82], "at_200_°C_where_the_cycles_give_no_growth": {"left_on_each_nm2": {"N*": 9.6, "Cu*": 6.5, "I*": 4.1, "NH*": 0.93}, "most_limiting_step": "Cu(iPr-amd)* → Cu(CH3CH(CH3)NC(CH3)NC(CH3)CH3)* + H*, in the dose and purge of [Cu(iPr-amd)]2. Its barrier on the bare face is 1.49 eV. Made ten times faster both ways, it raises the growth a few cycles later from 0.12 to 0.65, the most of 9 tried that pile up no residue. Over the last 20 of 200 more cycles the mean growth is 0.27 with that haste, and 0.062 without."}}, "optB88-vdW": {"outcomes": {"50 °C": "no growth of CuAl2, with solid AlN favoured", "75 to 200 °C": "no growth of CuAl2, with solid C favoured", "225 to 325 °C": "no growth of CuAl2", "350 to 425 °C": "unlimited growth, off the film's composition", "450 to 650 °C": "unlimited growth, off the film's composition, with solid C favoured"}, "°C": [100, 150, 200, 250, 300, 350, 400], "Cu in a cycle": [0.0083, 0.012, 0.01, 0.026, 0.065, 0.36, 1.9], "Al in a cycle": [0, 0, 0, 0, 0, 0, 0], "Cu from the precursor alone, with no sink for its carbon": [0.0083, 0, 0.023, 0.02, 0.03, 0.23, 1.9], "Cu from the precursor alone, if its residues can form solids, and its carbon graphite, with no barrier": [0.0083, 0, 0.024, 0.021, 0.027, 0, 0.022], "still_changing_in_the_last_cycle": "100 and 150 to 175 °C", "earlier_cycles_that_did_grow_where_the_last_doesn't,_if_ten_or_more": {"50 °C": 11, "100 °C": 10, "125 °C": 18, "150 °C": 16, "175 °C": 11, "200 °C": 30, "225 °C": 20, "250 °C": 21, "275 °C": 14, "300 °C": 12, "325 °C": 66}, "C left in broken ligands by its first dose": [0.2, 7.2, 7.8, 3.7, 0.48, 0.92, 1.2], "at_325_°C_where_the_cycles_give_no_growth": {"left_on_each_nm2": {"N*": 11, "Cu*": 6.5, "I*": 5.3, "CuI*": 0.19}, "most_limiting_step": "iPr-amd* → CH3CH(CH3)NC(CH3)NC(CH3)CH3* + H*, in the dose and purge of [Cu(iPr-amd)]2. Its barrier on the bare face is 1.43 eV. Made ten times faster both ways, it raises the growth a few cycles later from 0.14 to 0.87, the most of 19 tried that pile up no residue. Over the last 20 of 200 more cycles the mean growth is 0.75 with that haste, and 0.12 without."}}, "RPBE": {"outcomes": {"50 to 75 °C": "no growth of CuAl2, with solid AlN favoured", "100 to 125 °C": "no growth of CuAl2, with solid C favoured", "150 to 200 °C": "self-limited growth, off the film's composition, with solid C favoured", "225 °C": "unlimited growth, off the film's composition, with solid C favoured", "250 °C": "unlimited growth, off the film's composition", "275 to 325 °C": "no growth of CuAl2, with solid AlN favoured", "350 °C": "etching", "375 °C": "etching, with solid AlN favoured", "400 to 650 °C": "etching; a dose converts or removes nearly all of the main solid within reach, so the amounts may depend on that assumed depth"}, "°C": [100, 150, 200, 250, 300, 350, 400], "Cu in a cycle": [0.015, 0.3, 0.32, 0.33, 0.09, -0.24, -4.9], "Al in a cycle": [0, 0, 0, 0, 0, -0.48, -9.9], "Cu from the precursor alone, with no sink for its carbon": [0, 0.016, 0.024, 0.17, 0.029, 0.038, 0.12], "Cu from the precursor alone, if its residues can form solids, and its carbon graphite, with no barrier": [0, 0.016, 0.024, 0.17, 0.027, 0.029, 0.026], "atoms a nm² in a cycle with longer doses of [Cu(iPr-amd)]2": {"150 °C, where a longer dose's amounts are still changing": {"times as long": [1, 10, 100], "Cu": [0.3, 0.87, 0.18]}, "175 °C, where a longer dose's amounts are still changing": {"times as long": [1, 10, 100], "Cu": [0.45, 0.13, 0.47]}, "200 °C, where a longer dose's amounts are still changing": {"times as long": [1, 10, 100], "Cu": [0.32, 0.41, 1.4]}}, "still_changing_in_the_last_cycle": "75 and 150 to 350 °C", "earlier_cycles_that_did_grow_where_the_last_doesn't,_if_ten_or_more": {"100 °C": 27, "125 °C": 15, "275 °C": 98, "300 °C": 67, "325 °C": 33}, "where_the_layer_swings_from_cycle_to_cycle_so_that_the_last_ones'_mean_is_given": "475 °C", "C left in broken ligands by its first dose": [0.032, 0.87, 5.2, 13, 8.6, 3.0, 0.096], "at_125_°C_where_the_cycles_give_no_growth": {"left_on_each_nm2": {"Cu*": 6.5, "I*": 2.3, "CuI*": 1.9, "CH3C(CH3)N*": 0.26}, "most_limiting_step": "Cu(iPr-amd)* → Cu(CH3CH(CH3)NC(CH3)NC(CH3)CH3)* + H*, in the dose and purge of [Cu(iPr-amd)]2. Its barrier on the bare face is 1.47 eV. Made ten times faster both ways, it raises the growth a few cycles later from 0.1 to 0.78, the most of 6 tried that pile up no residue. Over the last 20 of 200 more cycles the mean growth is 0.65 with that haste, and 0.076 without."}}, "rev-vdW-DF2, if every adsorbate crowds every other": {"50 to 100 °C": "no growth of CuAl2", "125 to 150 °C": "no growth of CuAl2, with solid C favoured", "175 to 225 °C": "no growth of CuAl2, with solid AlN favoured", "250 to 325 °C": "no growth of CuAl2, with solid C favoured", "350 to 375 °C": "self-limited growth, off the film's composition, with solid AlN favoured", "400 °C": "self-limited growth, off the film's composition", "425 to 475 °C": "unlimited growth, off the film's composition, with solid C favoured", "500 to 650 °C": "unlimited growth, off the film's composition"}, "rev-vdW-DF2, if a metal atom can join or leave the film with one halogen, as at a kink": {"50 to 75 °C": "no growth of CuAl2, with solid AlN favoured", "100 to 225 °C": "no growth of CuAl2, with solid C favoured", "250 to 275 °C": "no growth of CuAl2", "300 °C": "no growth of CuAl2, with solid AlN favoured", "325 °C": "no growth of CuAl2", "350 to 375 °C": "unlimited growth, off the film's composition", "400 to 650 °C": "unlimited growth, off the film's composition, with solid C favoured"}}, "one_simulated_cycle": {"about": "Cycle 60 of rev-vdW-DF2's simulation at 350 °C, on each nm². Only the largest amounts are given.", "doses": [{"dose": "[Cu(iPr-amd)]2", "gases_given_off_less_taken_up": {"CH3CH(CH3)NC(CH3)NC(CH3)CH3(g)": 0.43, "H2(g)": 0.37, "[Cu(iPr-amd)]2(g)": -0.28, "CH3CH(CH3)NCHCH3(g)": 0.067, "HiPr-amd(g)": 0.053, "HCN(g)": 0.011}, "left_after_its_purge": {"N*": 10, "Cu*": 6.5, "I*": 3.9, "CuI*": 0.36, "CHCC*": 0.058}, "change_in_solids": {"Cu(s)": 0.56}}, {"dose": "AlI3", "gases_given_off_less_taken_up": {"AlI3(g)": -0.16, "AlI(g)": 0.13, "I2(g)": 0.055, "AlHI2(g)": 0.026, "HI(g)": 0.0079, "I(g)": 0.0055}, "left_after_its_purge": {"N*": 10, "Cu*": 6.5, "I*": 4.1, "CuI*": 0.32, "CHCC*": 0.067}, "change_in_solids": {"Cu(s)": 0.044}}, {"dose": "H2", "gases_given_off_less_taken_up": {"H2(g)": -0.18, "HI(g)": 0.16, "HCN(g)": 0.061, "CH3CCH(g)": 0.042, "C2H2(g)": 0.012}, "left_after_its_purge": {"N*": 10, "Cu*": 6.5, "I*": 3.9, "CuI*": 0.36}, "change_in_solids": {"Cu(s)": -0.043}}]}, "simulated_window_up_to_400_°C": {"rev-vdW-DF2": "none", "r²SCAN+rVV10": "none", "optB88-vdW": "none", "RPBE": "none", "agreement": "No functional has one.", "rev-vdW-DF2, if every adsorbate crowds every other": "none", "rev-vdW-DF2, if a metal atom can join or leave the film with one halogen, as at a kink": "none", "self-limited growth, without the window's other conditions": {"rev-vdW-DF2": "none", "r²SCAN+rVV10": "250 to 300 °C", "optB88-vdW": "none", "RPBE": "150 to 200 °C"}}}